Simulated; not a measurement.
{"formula": "La2Sb2TeS", "space_group": "P4mm", "property": "orbital make-up of the electronic states", "method": {"name": "r²SCAN+rVV10, with Löwdin's projections of the states", "program": "our DFT code", "known_error": "In our tests on 61 crystals, our DFT code and VASP agreed within 0.05 eV on a centre and 1 point on a share nine times in ten, but another choice of orbitals often changes a share by 10 to 60% of itself, and typically moves a centre by 0.1 eV, or by 0.3 for an early metal's d and 0.7 for a metal's p."}, "notes": ["Our DFT code projects the states on free atoms' orbitals, made orthogonal by Löwdin's method, and our own script averages over energy, so counts and shares are approximate.", "A shell's centre is the mean energy of the middle 80% of its filled states, over all its element's atoms, and its marks are the means around their 10% and 90% points. Its count includes its share of the bonds, so a formally empty shell has one too.", "Energies are from the Fermi level, and states are counted down to −12 eV, or −17 for La 5d, Sb 5s, Sb 5p, Te 5s, Te 5p and S 3p. A shell may have gaps between its marks, so its centre is a mean and needn't be a level. Weight in a distant band can pull a mark far out, and the centre too.", "Densities of states are of both spins, and are converged to about 5%, except beside narrow peaks and in dips. Those at the Fermi level are averaged over about 0.1 eV, so beside a steep edge they take in its tail.", "The rest of the states lies in shells that aren't named, such as most elements' outer s, or in no orbital, as between the atoms. Most metals' empty p shells aren't projected on, so their neighbours' counts and shares take in part of that weight.", "The d shell of La is wide enough to take in part of the neighbours' states, so its weight in the filled states and at the Fermi level can be too high.", "The f shell of La is empty in the free atom, so its count is mixed in from other states, and its weight in the filled states and at the Fermi level depends much on the projection.", "These states are calculated without spin–orbit coupling, which would split Sb 5p and Te 5p."], "caution": "Some of these results are doubtful; see the notes after them.", "structure": {"cell": {"a": 4.283, "c": 9.443}, "sites": [["La", "1a", 0, 0, 0], ["La", "1b", 0.5, 0.5, 0.4205], ["Sb", "2c", 0.5, 0, 0.7092], ["Te", "1a", 0, 0, 0.3344], ["S", "1b", 0.5, 0.5, 0.0747]], "relaxed_in": "r²SCAN+rVV10", "starting_structure": "a calculated one from the Open Quantum Materials Database"}, "values": {"filled_shells": {"La 5d": {"electrons_per_atom": 2.0, "centre_eV": null, "lower_mark_eV": null, "upper_mark_eV": -1.0}, "La 4f": {"electrons_per_atom": 0.2, "centre_eV": -1.68, "lower_mark_eV": -4.2, "upper_mark_eV": -0.6}, "Sb 5s": {"electrons_per_atom": 1.7, "centre_eV": -9.09, "lower_mark_eV": -11.2, "upper_mark_eV": -4.4}, "Sb 5p": {"electrons_per_atom": 3.3, "centre_eV": null, "lower_mark_eV": null, "upper_mark_eV": -0.8}, "Te 5s": {"electrons_per_atom": 1.6, "centre_eV": -10.79, "lower_mark_eV": -11.0, "upper_mark_eV": -10.5}, "Te 5p": {"electrons_per_atom": 4.4, "centre_eV": -2.49, "lower_mark_eV": -3.8, "upper_mark_eV": -1.2}, "S 3p": {"electrons_per_atom": 4.7, "centre_eV": -2.45, "lower_mark_eV": -3.6, "upper_mark_eV": -1.3}}, "states_at_the_fermi_level_per_eV_per_atom": 0.088, "mean_states_per_eV_per_atom_in_ranges_from_the_fermi_level": {"−1.5 to 0 eV": 0.51, "−0.3 to 0 eV": 0.045, "0 to 0.3 eV": 0.086, "0 to 1.5 eV": 0.16}, "shares_at_the_fermi_level_percent": {"Sb 5p": 62, "Sb 5s": 13, "La 5d": 11, "La 4f": 5, "Te 5p": 2, "S 3p": 2, "the rest": 4}, "states_at_the_fermi_level_per_eV_per_atom_of_its_element": {"La 5d": 0.03, "La 4f": 0.014, "Sb 5s": 0.035, "Sb 5p": 0.16, "Te 5s": 0.001, "Te 5p": 0.012, "S 3p": 0.01}}, "ground_state": {"method": "r²SCAN+rVV10", "program": "our DFT code", "energy_above_hull_meV_per_atom": 57, "magnetic_order": "none"}, "notes_on_the_results": {"notes": ["Part of La 5d lies far down, among the s bands, which pull its lower mark down to −9.5 eV, and can pull its centre too, which comes out at −3.00 eV, so neither is given as a value.", "Part of Sb 5p lies far down, among the s bands, which pull its lower mark down to −6.9 eV, and can pull its centre too, which comes out at −2.64 eV, so neither is given as a value.", "Averaged over about 0.1 eV, the curve that gives the ranges' means has 0.024 at its own Fermi level, so the figures at the Fermi level depend much on how the states are smeared and sampled.", "Within 1.5 eV of the Fermi level the density of states, per eV and atom and averaged over about 0.1 eV, is highest (0.88) at −1.35 eV. Within 1.5 eV of the Fermi level it is lowest (0.024) at the Fermi level."]}, "run_times": {"this_property": ["Our DFT code, r²SCAN+rVV10 single point with density of states (6 atoms, 147 k-points, 1,575-point k-mesh for the density of states): 16 s on 16 vCPUs (AMD EPYC)."]}}